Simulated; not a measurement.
{"material": "amorphous SiO₂/largely crystalline HfO₂ with an oxide layer of 75% Ac and 25% Lu", "family": "dipole layers between amorphous silica and largely crystalline hafnia", "design": {"dopant": "Ac", "codopant": "Lu", "share": 25}, "added_cations_1e14_per_cm2": {"Ac": 5.44, "Lu": 1.81}, "method": "Learned potentials made this structure. NEP89 quenched the two films, and PET-MAD relaxed them, and then, with every mass set to 25 u, melted the middle of the stack at 5000 K, held it at 3200 K for 4.5 ps, cooled it to 1400 K in 9 ps and then to 100 K, and relaxed it. r²SCAN at 500 eV (PAW, Γ point, dipole correction) then relaxed it for up to 12 steps, towards 0.12 eV/Å. Atoms tagged 0 stayed where the potentials put them, and those tagged 2 moved as one body. The undoped stacks' and crystalline oxides' values were calculated beforehand in the DFT code, with the same PAW files. A threshold shift is the vacuum step of a blank, which is the same stack with a layer of HfO₂, less this stack's.", "check_against_measurements": "This method missed its check: for six elements, differences between mean shifts were 0.32 V off, where 0.25 was allowed and predicting no change gives 0.44. That supports a large change's direction, and not its size. The other quantities are unchecked. No measured shift was compared for Ac. No measured shift was compared for Lu.", "limits": "There is no silicon channel, gate metal or fixed charge, and the layer was put at the interface by hand. The potentials have no explicit long-range electrostatics. PET-MAD's energies favour large dipoles more than r²SCAN's do, so it probably exaggerates differences between layers. The slab's free faces can set its gap. The melt's height is fixed by an assumed volume for each oxide, which the added thickness mostly repeats.", "note": "This is one small glass. Its step scatters from glass to glass by 0.6 to 1.2 V, depending on the layer, so only the mean of many is a prediction. A state's shares are as the DFT code divides it among the atoms, and another division would give other shares.", "zero_of_the_shifts": "The blank only adds HfO₂ to HfO₂, which should shift nothing, yet its vacuum step lies 0.26 ± 0.05 V from that of the stack with no layer, for an unknown cause. So the zero of these shifts is unsure by about that much, and those from the blank were mostly more negative than the measured ones.", "threshold_shift_of_all_cells_V": {"mean": -0.499, "standard_error": 0.071, "cells": 128, "mean_from_the_stack_with_no_layer": -0.234}, "r2SCAN": {"vacuum_step_hafnia_less_silica_eV": -0.217, "slab_gap_eV": 4.041, "highest_filled_state_shares": {"O": 0.95, "Si": 0.0, "Hf": 0.04, "Lu": 0.0, "Ac": 0.01}, "lowest_empty_state_shares": {"O": 0.64, "Si": 0.31, "Hf": 0.01, "Lu": 0.01, "Ac": 0.03}, "threshold_shift_V": -1.049, "largest_force_left_eV_per_angstrom": 0.094, "dopants": {"Ac": {"effective_coordination_number": 5.68, "oxygen_bond_angstrom": 2.551, "share_of_its_oxygens_on_Si": 0.53, "share_of_its_oxygens_on_Hf": 0.65}, "Lu": {"effective_coordination_number": 4.79, "oxygen_bond_angstrom": 2.16, "share_of_its_oxygens_on_Si": 0.6, "share_of_its_oxygens_on_Hf": 0.4}}, "Si_O_Si_bridges": 38, "oxygens_on_one_Si": 19, "O_O_bonds": 0}, "structure_from_the_learned_potentials": {"cell_angstrom": [10.5, 10.5, 30.0], "elements": "O O Si O O O O O O Si Si O Si Si Si O O O Si O O O Si O O O Si Si O O Si O O O Si O Si O O Si O O O O O Si O Si O Si Si O O Si Si Si O O O O O Si O O O O Si Si O O O O Hf O O Hf Hf O O Hf O O O Hf O O O O O O O O O Hf O O O Hf Hf O O Hf O Hf O O Hf O Hf O Hf O O O Hf O Hf Hf O O O O O Hf Hf O Hf Hf Hf Hf O O O O O O Hf O O O O Hf O O Lu O Ac O Ac Lu O O O O O Ac O Ac O Ac O O Ac O", "tags": "01111011100000101111101111100001011011100010001001100011011011101101010121122121111122211211222211222111122221212111122222112112111111221122222211111111111111111111", "positions_angstrom": [[4.499, 5.243, 8.198], [5.42, 8.884, 16.802], [6.646, 3.753, 11.592], [5.822, 8.107, 13.605], [3.746, 5.806, 16.136], [5.368, 9.921, 8.028], [7.103, 4.692, 12.817], [10.147, 1.797, 12.032], [1.272, 6.6, 11.788], [0.792, 3.009, 8.849], [7.914, 2.068, 6.575], [8.447, 5.785, 8.708], [2.76, 0.124, 5.834], [0.438, 2.083, 6.064], [7.456, 6.278, 9.884], [2.792, 8.955, 5.421], [3.939, 2.438, 15.093], [3.173, 8.61, 12.122], [2.149, 7.552, 12.793], [8.271, 6.912, 11.03], [0.997, 8.308, 13.616], [0.823, 3.657, 5.68], [2.958, 9.966, 11.268], [5.981, 1.011, 10.042], [0.417, 0.513, 14.059], [9.678, 4.359, 12.055], [4.047, 9.524, 17.402], [3.788, 9.513, 8.222], [1.086, 4.467, 8.13], [6.609, 2.054, 5.57], [2.963, 7.455, 6.252], [3.965, 5.447, 10.827], [4.731, 3.863, 5.944], [6.464, 4.776, 10.265], [4.987, 5.665, 9.67], [4.02, 1.155, 5.416], [4.695, 1.122, 15.51], [3.001, 6.55, 13.768], [3.906, 0.7, 11.738], [8.201, 5.135, 7.251], [9.337, 1.757, 5.821], [6.716, 5.608, 6.682], [9.497, 9.727, 12.232], [8.079, 3.522, 7.279], [2.84, 0.066, 7.454], [6.01, 0.874, 8.444], [6.01, 6.947, 9.499], [5.057, 2.26, 6.102], [9.622, 5.495, 6.481], [9.441, 2.963, 11.179], [5.444, 1.127, 11.554], [3.342, 8.028, 7.729], [1.396, 0.926, 5.374], [5.08, 5.308, 6.669], [2.443, 5.776, 15.13], [8.693, 4.918, 13.331], [7.493, 1.018, 7.765], [1.449, 10.476, 11.486], [5.39, 2.774, 11.875], [1.676, 6.366, 6.268], [1.838, 2.92, 10.068], [6.04, 9.66, 13.806], [9.834, 3.075, 9.636], [4.261, 6.503, 5.871], [3.371, 9.613, 9.771], [7.839, 2.718, 11.266], [0.707, 5.04, 6.618], [0.192, 0.262, 12.474], [0.707, 1.94, 7.646], [2.83, 8.561, 16.988], [5.08, 1.998, 7.715], [6.383, 0.235, 12.536], [9.06, 4.678, 23.087], [5.583, 10.138, 21.014], [2.008, 4.844, 18.473], [3.809, 2.091, 24.192], [7.309, 2.092, 24.194], [9.752, 2.542, 16.485], [5.558, 6.04, 24.567], [2.637, 6.656, 17.893], [1.149, 0.658, 17.045], [9.823, 5.834, 18.215], [9.986, 9.054, 18.385], [8.548, 7.365, 18.77], [0.305, 8.814, 22.811], [9.061, 3.236, 24.616], [3.808, 8.814, 22.808], [3.031, 2.23, 19.999], [4.102, 9.663, 18.995], [3.813, 6.092, 22.609], [9.715, 7.321, 20.43], [4.382, 3.491, 18.026], [7.303, 8.812, 22.809], [9.053, 9.926, 23.094], [7.307, 6.094, 22.609], [9.054, 0.792, 24.567], [7.881, 3.614, 18.475], [0.404, 5.68, 19.973], [5.556, 9.93, 23.097], [7.313, 3.564, 22.801], [2.058, 3.233, 24.61], [0.284, 9.111, 20.227], [6.15, 2.209, 19.77], [6.206, 2.855, 17.647], [8.598, 2.123, 20.733], [0.309, 6.094, 22.607], [5.561, 4.68, 23.086], [5.557, 0.795, 24.573], [0.305, 7.337, 24.197], [7.266, 9.859, 14.846], [3.807, 7.338, 24.197], [2.149, 9.862, 20.987], [9.053, 8.482, 24.621], [7.148, 8.919, 19.086], [9.965, 1.118, 17.955], [1.549, 7.376, 19.459], [7.392, 3.929, 20.348], [0.307, 2.09, 24.191], [2.056, 6.038, 24.563], [3.811, 3.562, 22.799], [2.057, 0.791, 24.564], [0.305, 0.843, 22.608], [7.921, 7.7, 16.782], [7.375, 0.462, 20.309], [7.303, 7.338, 24.198], [4.19, 6.219, 19.052], [0.043, 2.435, 20.75], [2.056, 9.925, 23.092], [7.362, 9.671, 17.02], [3.642, 4.18, 19.812], [7.839, 0.772, 18.318], [8.971, 9.863, 21.009], [1.893, 4.545, 20.957], [5.445, 4.603, 20.91], [3.814, 0.843, 22.61], [2.056, 8.481, 24.62], [3.72, 0.477, 20.491], [9.343, 4.515, 20.927], [7.304, 0.844, 22.61], [0.309, 3.563, 22.797], [5.554, 8.485, 24.626], [2.06, 4.677, 23.086], [9.057, 6.04, 24.565], [5.559, 3.238, 24.612], [8.934, 4.44, 16.801], [7.26, 6.034, 19.546], [8.691, 1.464, 14.554], [6.764, 4.39, 16.388], [6.018, 6.624, 15.468], [9.792, 7.651, 12.259], [1.924, 4.35, 14.593], [0.139, 2.984, 18.892], [0.288, 0.674, 19.804], [3.851, 0.538, 16.809], [9.135, 10.449, 16.325], [0.601, 9.073, 15.908], [6.202, 1.38, 16.193], [2.163, 2.827, 16.718], [4.728, 10.428, 14.428], [5.572, 7.399, 20.515], [8.888, 3.948, 14.568], [8.927, 6.436, 13.748], [2.277, 4.251, 11.94], [1.358, 6.532, 16.077]]}, "structure_after_r2SCAN": {"cell_angstrom": [10.5, 10.5, 30.0], "elements": "O O Si O O O O O O Si Si O Si Si Si O O O Si O O O Si O O O Si Si O O Si O O O Si O Si O O Si O O O O O Si O Si O Si Si O O Si Si Si O O O O O Si O O O O Si Si O O O O Hf O O Hf Hf O O Hf O O O Hf O O O O O O O O O Hf O O O Hf Hf O O Hf O Hf O O Hf O Hf O Hf O O O Hf O Hf Hf O O O O O Hf Hf O Hf Hf Hf Hf O O O O O O Hf O O O O Hf O O Lu O Ac O Ac Lu O O O O O Ac O Ac O Ac O O Ac O", "tags": "01111011100000101111101111100001011011100010001001100011011011101101010121122121111122211211222211222111122221212111122222112112111111221122222211111111111111111111", "positions_angstrom": [[4.499, 5.243, 8.198], [5.607, 8.886, 16.768], [6.707, 3.741, 11.601], [5.914, 8.104, 13.499], [3.896, 5.798, 16.101], [5.368, 9.921, 8.028], [7.189, 4.68, 12.817], [10.254, 1.835, 11.975], [1.318, 6.598, 11.731], [0.792, 3.009, 8.849], [7.914, 2.068, 6.575], [8.447, 5.785, 8.708], [2.76, 0.124, 5.834], [0.438, 2.083, 6.064], [7.456, 6.271, 9.888], [2.792, 8.955, 5.421], [4.215, 2.472, 15.103], [3.233, 8.58, 12.107], [2.194, 7.525, 12.754], [8.279, 6.931, 11.009], [1.035, 8.29, 13.558], [0.823, 3.657, 5.68], [3.035, 9.945, 11.274], [6.018, 1.025, 10.032], [0.526, 0.504, 13.973], [9.741, 4.381, 11.968], [4.242, 9.524, 17.381], [3.788, 9.513, 8.222], [1.086, 4.467, 8.13], [6.609, 2.054, 5.57], [2.963, 7.455, 6.252], [3.997, 5.442, 10.848], [4.731, 3.863, 5.944], [6.491, 4.763, 10.274], [4.995, 5.654, 9.679], [4.02, 1.155, 5.416], [4.906, 1.117, 15.498], [3.046, 6.526, 13.729], [4.006, 0.647, 11.754], [8.201, 5.135, 7.251], [9.337, 1.757, 5.821], [6.716, 5.608, 6.682], [9.571, 9.77, 12.12], [8.079, 3.522, 7.279], [2.84, 0.066, 7.454], [6.01, 0.874, 8.444], [6.016, 6.928, 9.477], [5.057, 2.26, 6.102], [9.622, 5.495, 6.481], [9.493, 2.966, 11.128], [5.529, 1.115, 11.57], [3.342, 8.028, 7.729], [1.396, 0.926, 5.374], [5.08, 5.308, 6.669], [2.568, 5.774, 15.135], [8.801, 4.918, 13.282], [7.493, 1.018, 7.765], [1.53, 10.475, 11.422], [5.461, 2.759, 11.896], [1.676, 6.366, 6.268], [1.804, 2.908, 10.078], [6.181, 9.637, 13.771], [9.802, 3.06, 9.565], [4.261, 6.503, 5.871], [3.414, 9.598, 9.766], [7.898, 2.708, 11.272], [0.707, 5.04, 6.618], [0.276, 0.284, 12.398], [0.707, 1.94, 7.646], [3.027, 8.544, 16.998], [5.08, 1.998, 7.715], [6.514, 0.245, 12.519], [9.245, 4.613, 23.083], [5.77, 10.082, 21.018], [2.21, 4.817, 18.468], [3.994, 2.026, 24.188], [7.494, 2.027, 24.19], [9.882, 2.52, 16.468], [5.743, 5.975, 24.563], [2.825, 6.64, 17.903], [1.334, 0.66, 17.066], [10.011, 5.774, 18.203], [10.162, 8.982, 18.358], [8.742, 7.312, 18.746], [0.49, 8.749, 22.807], [9.246, 3.171, 24.612], [3.993, 8.749, 22.804], [3.23, 2.194, 20.006], [4.301, 9.677, 18.972], [3.998, 6.027, 22.604], [9.902, 7.268, 20.416], [4.597, 3.473, 18.056], [7.488, 8.748, 22.805], [9.238, 9.861, 23.09], [7.492, 6.029, 22.604], [9.239, 0.727, 24.562], [8.08, 3.569, 18.448], [0.58, 5.617, 19.949], [5.741, 9.865, 23.093], [7.498, 3.498, 22.796], [2.243, 3.168, 24.606], [0.463, 9.064, 20.191], [6.359, 2.149, 19.742], [6.399, 2.838, 17.612], [8.791, 2.071, 20.724], [0.494, 6.029, 22.603], [5.746, 4.615, 23.081], [5.742, 0.73, 24.569], [0.49, 7.272, 24.193], [7.419, 9.783, 14.806], [3.992, 7.273, 24.193], [2.331, 9.82, 20.983], [9.238, 8.417, 24.617], [7.343, 8.844, 19.082], [10.132, 1.107, 17.924], [1.723, 7.335, 19.458], [7.596, 3.876, 20.321], [0.492, 2.026, 24.187], [2.241, 5.973, 24.559], [3.996, 3.497, 22.794], [2.242, 0.726, 24.56], [0.49, 0.778, 22.603], [8.109, 7.637, 16.758], [7.562, 0.404, 20.292], [7.488, 7.273, 24.194], [4.362, 6.19, 19.071], [0.243, 2.373, 20.732], [2.241, 9.86, 23.088], [7.572, 9.604, 16.998], [3.835, 4.163, 19.818], [8.032, 0.697, 18.312], [9.154, 9.801, 21.011], [2.074, 4.494, 20.957], [5.639, 4.538, 20.909], [3.999, 0.778, 22.606], [2.241, 8.416, 24.616], [3.907, 0.436, 20.484], [9.539, 4.459, 20.926], [7.489, 0.779, 22.606], [0.494, 3.498, 22.792], [5.739, 8.42, 24.622], [2.245, 4.612, 23.081], [9.242, 5.975, 24.561], [5.744, 3.173, 24.608], [9.117, 4.425, 16.758], [7.483, 5.964, 19.566], [8.788, 1.443, 14.526], [6.953, 4.354, 16.354], [6.196, 6.598, 15.374], [9.846, 7.687, 12.198], [2.046, 4.334, 14.63], [0.35, 2.951, 18.889], [0.444, 0.622, 19.785], [4.048, 0.541, 16.79], [9.312, 10.422, 16.293], [0.81, 9.09, 15.883], [6.424, 1.336, 16.17], [2.398, 2.82, 16.758], [4.888, 10.423, 14.416], [5.796, 7.324, 20.56], [9.086, 3.962, 14.507], [8.989, 6.445, 13.675], [2.277, 4.255, 12.012], [1.501, 6.538, 16.093]]}, "run_times": ["melt and quench of 2 cells with the learned potential PET-MAD, 64 runs (164 atoms): 3,224 to 7,169 s each on 4 vCPUs (AMD EPYC, Intel Xeon).", "r²SCAN relaxation, 128 runs (164 atoms): 343 to 2,541 s each on 16 vCPUs (AMD EPYC, Intel Xeon).", "HSE06 single point, 4 runs (164 atoms): 760 to 2,092 s each on 16 vCPUs (AMD EPYC, Intel Xeon)."]}